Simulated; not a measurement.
{"formula": "SeO2", "space_group": "Pmc2_1", "property": "refractive index and optical absorption", "method": {"name": "r²SCAN+rVV10 by independent particles, moved to HSE06's gap, without excitons, local fields, phonons or spin–orbit coupling", "program": "dft", "known_error": "In our tests on 54 crystals with direct gaps over 1.2 eV, it missed the refractive index measured below the gap by 3% on average, while Abbe numbers were about a quarter too high, and absorption near the edge was often only half the measured."}, "notes": ["Local fields would lower the index and the absorption most for light polarised perpendicular to its chains.", "Coordinates of k are in the reciprocal axes of the conventional cell.", "The remaining notes are on the crystal's structure and ground state.", "A crystal with this formula and space group has been made, but this one began from another, predicted structure, and needn't have the same arrangement of atoms.", "The gap in r²SCAN+rVV10 is typically 20 to 30% too narrow, by our tests."], "caution": "The crystal's structure or ground state is in some doubt; see the notes after the results.", "values": {"refractive_index_at_long_wavelengths": 2.01, "electronic_permittivity": 4.05, "refractive_index_at_589_nm": 2.06, "refractive_index_at_589_nm_by_polarisation": {"along a": 2.14, "along b": 2.11, "along c": 1.93}, "birefringence_at_long_wavelengths": 0.187, "birefringence_at_589_nm": 0.208, "abbe_number": 29, "onset_of_direct_absorption_at_1_per_μm_eV": 5.45, "onset_above_band_gap_eV": 0.33, "onset_of_direct_absorption_at_10_per_μm_eV": 5.54, "direct_absorption_at_589_nm_per_μm": 0, "efficiency_of_an_ideal_solar_cell_0.5_μm_thick_by_direct_absorption_percent": 0.0}, "measured": ["Measured on SeO2 (P42/mbc): refractive index 1.76 (at 589 nm).", "Measured on SeO2 (P42/mbc): refractive index 1.76 (at 589 nm, in the basal plane).", "Measured on SeO2 (P42/mbc): size of the birefringence 0.03 (at 589 nm)."], "structure": {"cell": {"a": 5.081, "b": 4.496, "c": 14.603}, "sites": [["Se", "2a", 0, -0.0423, 0], ["Se", "2a", 0, 0.5254, 0.2521], ["Se", "2b", 0.5, 0.0875, 0.8103], ["Se", "2b", 0.5, 0.335, 0.0629], ["O", "2a", 0, 0.1737, 0.2781], ["O", "2a", 0, 0.3976, 0.52], ["O", "2b", 0.5, -0.0574, 0.9124], ["O", "2b", 0.5, 0.5252, 0.6658], ["O", "4c", 0.249, 0.0593, 0.0831], ["O", "4c", 0.2502, 0.6367, 0.3327]], "relaxed_in": "r²SCAN+rVV10", "starting_structure": "a calculated one from the Alexandria database"}, "ground_state": {"method": "r²SCAN+rVV10", "program": "dft", "energy_above_hull_meV_per_atom": 0, "magnetic_order": "none"}, "notes_on_the_results": {"notes": ["Every transition is moved up by 1.04 eV, which makes the least direct gap 5.28 eV, as in HSE06. The band gap in HSE06 is 5.12 eV, and without phonons nothing is absorbed between the two.", "The transition across r²SCAN+rVV10's least direct gap, at a point near k = (0, 0.05, 0), is weak: its Kane energy 2|p|²/m is 0.02 eV, as a mean over polarisations (0.00 along a, 0.03 along b and 0.02 along c). The first transition at that point whose mean Kane energy is 1 eV or more lies 0.54 eV higher.", "The polarisations' onsets lie close together: their spread, from where one reaches 1 per μm to where all do, is 0.03 eV.", "Up to 12 eV, the mean ε₂, smoothed by 0.1 eV, has peaks of 6.0 at 5.9 eV and 6.4 at 7.7 eV.", "The onsets share the error of HSE06's gap. In our tests on crystals other than halides to which it gave 4 to 6 eV, HSE06 missed 14 measured band gaps by 0.4 eV on average, nearly always too narrow, and 28 edges of absorption by as much, either way.", "The remaining notes are on the crystal's structure and ground state.", "The crystal's relaxation moved far from the starting structure."]}, "run_times": {"this_property": ["HSE06 single point with band energies (24 atoms, 18 k-points, bands at 9 k-points): 30 s on 16 vCPUs (AMD EPYC).", "r²SCAN+rVV10 single point with independent-particle optics (24 atoms, 60 k-points, 30-point k-mesh for the optics, 184 bands, k·p interpolation between the k-points): 1.7 min on 4 vCPUs (AMD EPYC).", "r²SCAN+rVV10 single point with independent-particle optics (24 atoms, 60 k-points, 1 k-point for the optics, 42 empty bands): 64 s on 4 vCPUs (AMD EPYC).", "Together these used 19 vCPU-minutes."]}}